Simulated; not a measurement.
{"formula": "Na2AgF4", "space_group": "P2_1/c", "property": "refractive index and optical absorption", "method": {"name": "r²SCAN by independent particles, moved to HSE06's gap, without excitons, local fields, phonons or spin–orbit coupling", "program": "dft", "known_error": "We have no test on magnets, and in our tests on 54 other crystals with direct gaps over 1.2 eV, it missed the refractive index measured below the gap by 3% on average."}, "notes": ["The onsets share the error of HSE06's gap. We have no test on such magnets, and in our tests on 44 magnetic insulators of 3d metals HSE06 missed the measured gap by 0.7 eV on average.", "The remaining notes are on the crystal's structure and ground state.", "r²SCAN can choose the wrong magnetic order, or give one to a crystal that really has none."], "caution": "Some of these results are doubtful; see the notes after them.", "structure": {"cell": {"a": 3.305, "b": 10.306, "c": 6.121, "beta": 114.6}, "sites": [["Na", "4e", 0.257, 0.1496, 0.5343], ["Ag", "2a", 0, 0, 0], ["F", "4e", 0.0243, 0.6716, 0.6857], ["F", "4e", 0.4277, 0.5607, 0.2053]], "relaxed_in": "r²SCAN", "starting_structure": "a calculated one from the Materials Project"}, "values": {"refractive_index_at_long_wavelengths": 1.53, "electronic_permittivity": 2.35, "refractive_index_at_589_nm": 1.56, "refractive_index_at_589_nm_by_polarisation": {"at 25° from a": 1.47, "along b": 1.58, "at 50° from c": 1.62}, "birefringence_at_long_wavelengths": 0.131, "birefringence_at_589_nm": 0.155, "abbe_number": 24, "onset_of_direct_absorption_at_1_per_μm_eV": 3.13, "onset_above_band_gap_eV": 0.07, "onset_of_direct_absorption_at_10_per_μm_eV": 5.19, "direct_absorption_at_589_nm_per_μm": 0, "efficiency_of_an_ideal_solar_cell_0.5_μm_thick_by_direct_absorption_percent": 0.5}, "ground_state": {"method": "r²SCAN", "program": "dft", "energy_above_hull_meV_per_atom": 0, "magnetic_order": "antiferromagnetic"}, "notes_on_the_results": {"notes": ["Every transition is moved up by 1.73 eV, which makes the least direct gap 3.13 eV, as in HSE06. The band gap in HSE06 is 3.07 eV, and without phonons nothing is absorbed between the two.", "The transition across r²SCAN's least direct gap is forbidden or nearly so: its Kane energy 2|p|²/m is under 0.01 eV. No transition at that point up to 3.0 eV higher has a mean Kane energy of 1 eV.", "Up to 10 eV, the mean ε₂, smoothed, has peaks of 0.29 at 4.6 eV, 2.6 at 5.5 eV and 3.9 at 6.2 eV.", "Sunlight (AM1.5G) offers 1.5 mA/cm² above the band gap of 3.07 eV, of which a film 500 nm thick on a mirror, with no reflection at its front, absorbs 0.2 by direct transitions. With only the radiative loss of a perfect absorber with that gap, a film's efficiency would be 0.5%. That is as uncertain as the absorption near the edge.", "The shift exceeds the gap that it corrects, so the strength of the absorption near the edge is uncertain. Where that absorption is strong, the index is uncertain too, even at long wavelengths. In a magnet one shift for all transitions is crude, and those within an ion's own shell, which colour many such crystals, are missing.", "The remaining notes are on the crystal's structure and ground state.", "Without a U, the gap in r²SCAN of a compound with moments on an open d shell can be several times too narrow."]}, "run_times": {"this_property": ["HSE06 single point with band energies (28 atoms, 18 k-points, bands at 7 k-points, spin-polarised): 90 s on 16 vCPUs (AMD EPYC).", "r²SCAN single point with independent-particle optics, 2 runs (28 atoms, 108 k-points, spin-polarised): 30 s (1 k-point for the optics, 36 empty bands) and 18 min (82 empty bands) on 16 vCPUs (AMD EPYC).", "Together these used 5.4 vCPU-hours."]}}